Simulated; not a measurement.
{"formula": "In3Sb", "space_group": "Pmmm", "property": "band gap", "method": {"name": "HSE06, without phonons or spin–orbit coupling, but for the values that name the coupling", "program": "dft", "known_error": "In our tests HSE06 closed several narrow gaps, of up to 0.3 eV, and an optical one of 0.75 eV. A zero can also be false where the real crystal has a lower symmetry."}, "caution": "The crystal's structure or ground state is in some doubt; see the notes after the results.", "structure": {"cell": {"a": 3.371, "b": 4.001, "c": 7.891}, "sites": [["In", "1a", 0, 0, 0], ["In", "2t", 0.5, 0.5, 0.2561], ["Sb", "1c", 0, 0, 0.5]], "relaxed_in": "r²SCAN+rVV10", "starting_structure": "a calculated one from the Alexandria database"}, "values": {"band_gap_eV": 0.0, "band_gap_with_spin_orbit_eV": 0.0}, "ground_state": {"method": "r²SCAN+rVV10", "program": "dft", "energy_above_hull_meV_per_atom": 145, "band_gap_eV": 0.0, "band_gap_with_spin_orbit_eV": 0.0, "magnetic_order": "none"}, "notes_on_the_results": {"notes": ["When HSE06 is made self-consistent with spin–orbit coupling, there is still no gap.", "The remaining notes are on the crystal's structure and ground state.", "The crystal's relaxation moved far from the starting structure."]}, "run_times": {"this_property": ["HSE06 single point with band energies (4 atoms, 128 k-points, bands at 6 k-points): 12 s on 16 vCPUs (AMD EPYC).", "r²SCAN+SOC single point with band energies (4 atoms, 252 k-points, with a search for the band edges over many further k-points): 7 s on 16 vCPUs (AMD EPYC).", "HSE06+SOC single point with band energies (4 atoms, 128 k-points, bands at 1 k-point): 64 s on 16 vCPUs (AMD EPYC).", "r²SCAN single point, 2 runs (4 atoms): 5 s (80 k-points) and 20 s (2,016 k-points) on 4 vCPUs (AMD EPYC).", "r²SCAN single point with band energies (4 atoms, 432 k-points, bands at 338 k-points): 14 s on 4 vCPUs (AMD EPYC).", "Together these used 25 vCPU-minutes."]}}